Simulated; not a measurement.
{"formula": "Na3(NO3)(SO4)·H2O", "space_group": "P2_1/m", "property": "Bader charges", "method": {"name": "r²SCAN+rVV10, with Bader's analysis of the density", "program": "our DFT code", "known_error": "In our tests on over 100 crystals, our DFT code's and VASP's mean charges of an element differed by 0.01 e in the median, and by about 0.3 e at most, in perchlorates, where our DFT code's match a calculation with all the electrons."}, "notes": ["Sites are numbered by element in the order of the structure's list, and are given only where an element's atoms differ by 0.05 e or more.", "A Bader charge is not an oxidation state: in a salt it's usually smaller, and in an alloy it also counts how the atoms share the space.", "Our own script averages the atoms' charges, and gives any maximum of the density on a bond between two like atoms of a non-metal or metalloid to those atoms.", "The remaining notes are on the crystal's structure and ground state.", "The gap in r²SCAN+rVV10 is typically 20 to 30% too narrow, by our tests."], "structure": {"cell": {"a": 5.096, "b": 6.848, "c": 10.501, "beta": 102.79}, "sites": [["Na", "2e", 0.229, 0.25, 0.4013], ["Na", "4f", 0.3672, 0.0031, 0.7257], ["N", "2e", 0.0692, 0.25, 0.1194], ["H", "2e", 0.3202, 0.25, 0.9416], ["H", "2e", 0.6277, 0.25, 0.9407], ["S", "2e", 0.829, 0.25, 0.58], ["O", "2e", -0.0043, 0.25, 0.9978], ["O", "2e", 0.1277, 0.25, 0.6019], ["O", "2e", 0.3152, 0.25, 0.172], ["O", "2e", 0.4475, 0.25, 0.8848], ["O", "2e", 0.717, 0.25, 0.436], ["O", "2e", 0.8987, 0.25, 0.189], ["O", "4f", 0.2592, 0.5736, 0.3608]], "relaxed_in": "r²SCAN+rVV10", "starting_structure": "a calculated one from the Materials Project"}, "values": {"mean_charges_e": {"Na": 0.9, "N": 0.91, "H": 0.63, "S": 4.08, "O": -1.12}, "charges_of_unlike_sites_e": {"O1": -0.56, "O2": -1.47, "O3": -0.61, "O4": -1.28, "O5": -1.47, "O6": -0.62, "O7": -1.46}, "mean_basin_volumes_Å3": {"Na": 8.3, "N": 6.2, "H": 1.9, "S": 3.5, "O": 17.3}}, "ground_state": {"method": "r²SCAN+rVV10", "program": "our DFT code", "energy_above_hull_meV_per_atom": 4, "magnetic_order": "none"}, "run_times": {"this_property": ["Our DFT code, r²SCAN+rVV10 single point with Bader charges (30 atoms, 108 k-points): 20 s on 16 vCPUs (Intel Xeon)."]}}